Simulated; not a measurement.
{"formula": "C24H30N2O6", "space_group": "P1", "property": "effective masses", "method": {"name": "r²SCAN+rVV10 without spin–orbit coupling or phonons, as the bare bands' conductivity masses, averaged over each edge's carriers at 300 K", "program": "The DFT code and BoltzTraP2 26.3.1"}, "notes": ["A carrier's mass is the harmonic mean over directions.", "The distance to the next band is the least at one k-point, among the states within 0.1 eV of the edge.", "A density-of-states mass gives the effective density of states at 300 K, and can lie under the conductivity mass where a band isn't parabolic.", "Values are capped at 50 mₑ. A heavier mass is only rough, and the interpolation's noise can make it far too light.", "Coordinates of k are in the reciprocal axes of the conventional cell.", "The remaining notes are on the crystal's structure and ground state.", "In a crystal of molecules, the gap in r²SCAN+rVV10 was typically 35 to 45% narrower than by G₀W₀ in our tests."], "caution": "The crystal's structure or ground state is in some doubt; see the notes after the results.", "structure": {"cell": {"a": 5.743, "b": 8.495, "c": 11.726, "alpha": 81.37, "beta": 81.15, "gamma": 76.84}, "sites": [["C", "1a", 0, 0, 0], ["C", "1a", 0.0543, 0.3146, 0.5109], ["C", "1a", -0.0223, 0.0428, 0.3272], ["C", "1a", 0.0801, 0.763, 0.155], ["C", "1a", 0.0732, 0.0929, 0.8992], ["C", "1a", 0.1509, 0.7589, 0.6784], ["C", "1a", 0.1643, 0.8739, 0.0533], ["C", "1a", 0.1885, 0.9059, 0.2874], ["C", "1a", 0.3357, 0.6057, 0.6497], ["C", "1a", 0.3126, 0.0584, 0.8478], ["C", "1a", 0.3456, 0.8596, 0.385], ["C", "1a", 0.4043, 0.845, 0.0043], ["C", "1a", 0.4162, 0.2563, 0.1153], ["C", "1a", 0.4853, 0.5345, 0.7492], ["C", "1a", 0.4798, 0.9352, 0.9017], ["C", "1a", 0.4996, 0.6421, 0.5354], ["C", "1a", 0.5911, 0.0911, 0.6786], ["C", "1a", 0.6667, 0.4847, 0.5032], ["C", "1a", 0.6852, 0.4555, 0.1838], ["C", "1a", 0.7095, 0.4214, 0.0689], ["C", "1a", 0.8112, 0.5634, 0.2107], ["C", "1a", 0.867, 0.4919, -0.0162], ["C", "1a", 0.9618, 0.6397, 0.1261], ["C", "1a", 0.9886, 0.6006, 0.0121], ["H", "1a", 0.0246, 0.7294, 0.7542], ["H", "1a", 0.0484, 0.8132, 0.6061], ["H", "1a", 0.1056, 0.6574, 0.9451], ["H", "1a", 0.1641, 0.3371, 0.4282], ["H", "1a", 0.0497, 0.1521, 0.3249], ["H", "1a", 0.1673, 0.2843, 0.5806], ["H", "1a", 0.2396, 0.5149, 0.6339], ["H", "1a", 0.2389, 0.8505, 0.6995], ["H", "1a", 0.2643, 0.639, 0.4117], ["H", "1a", 0.2972, 0.9593, 0.2128], ["H", "1a", 0.2772, 0.3515, 0.1532], ["H", "1a", 0.3704, 0.5022, 0.8283], ["H", "1a", 0.3343, 0.1877, 0.0671], ["H", "1a", 0.534, 0.7484, 0.0452], ["H", "1a", 0.5056, 0.1752, 0.1846], ["H", "1a", 0.5818, 0.6233, 0.7677], ["H", "1a", 0.6174, 0.424, 0.7303], ["H", "1a", 0.6044, 0.7302, 0.5461], ["H", "1a", 0.5876, 0.1637, 0.5942], ["H", "1a", 0.6125, 0.9629, 0.6675], ["H", "1a", 0.5681, 0.4015, 0.2521], ["H", "1a", 0.667, 0.9079, 0.8648], ["H", "1a", 0.7425, 0.1053, 0.7199], ["H", "1a", 0.7149, 0.978, 0.436], ["H", "1a", 0.7893, 0.5941, 0.2984], ["H", "1a", 0.8118, 0.024, 0.0362], ["H", "1a", 0.8862, 0.4633, 0.8954], ["H", "1a", 0.846, 0.0683, 0.265], ["H", "1a", 0.9587, 0.2187, 0.5084], ["H", "1a", 0.9451, 0.1902, 0.8577], ["O", "1a", 0.3657, 0.148, 0.7453], ["O", "1a", 0.4444, 0.9626, 0.41], ["O", "1a", 0.601, 0.3877, 0.4561], ["O", "1a", 0.5857, 0.3252, 0.032], ["O", "1a", 0.8855, 0.4653, 0.5345], ["O", "1a", 0.8728, 0.0004, 0.4408], ["N", "1a", 0.0986, 0.7717, 0.2614], ["N", "1a", 0.3609, 0.7086, 0.4397]], "relaxed_in": "r²SCAN+rVV10", "starting_structure": "a measured one from the Crystallography Open Database"}, "values": {"electron_mass_mₑ": 7.9, "electron_masses_by_direction_mₑ": {"along a": 2.7, "at 2° from the normal to the ac plane": "over 50", "at 5° from the normal to the ab plane": "over 50"}, "electron_density_of_states_mass_mₑ": 7.9, "effective_density_of_conduction_states_at_300_K_per_cm3": 5.6e+20, "conduction_bottom_at": "zone-boundary point k = (0.5, 0, 0.5)", "distance_to_the_next_conduction_band_eV": 0.55, "hole_mass_mₑ": 9.5, "hole_masses_by_direction_mₑ": {"at 17° from b": 5.0, "at 18° from the normal to the bc plane": 10, "at 2° from the normal to the ab plane": "over 50"}, "hole_density_of_states_mass_mₑ": 6.1, "effective_density_of_valence_states_at_300_K_per_cm3": 3.8e+20, "valence_top_at": "zone-boundary point k = (0.5, 0, 0)", "distance_to_the_next_valence_band_eV": 0.2}, "ground_state": {"method": "r²SCAN+rVV10", "program": "dft", "energy_above_hull_meV_per_atom": 188, "magnetic_order": "none"}, "notes_on_the_results": {"notes": ["The conduction band comes within 0.02 eV of its bottom at the zone-boundary point k = (0.5, 0, 0) too.", "Electrons, whose edge lies at the zone-boundary point k = (0.5, 0, 0.5): 2.66 mₑ along a, 340 at 2° from the normal to the ac plane and 530 at 5° from the normal to the ab plane, with a harmonic mean of 7.89. Their band comes within 0.02 eV of that edge at the zone-boundary point k = (0.5, 0, 0), where the gap counts as direct. Their density-of-states mass, with all bands and valleys, is 7.89 mₑ. At the edge's own wavevector, the next band lies 0.67 eV higher. Among the states within 0.1 eV of the edge, that vertical distance falls to about 0.55 eV.", "Holes, whose edge lies at the zone-boundary point k = (0.5, 0, 0): 4.99 mₑ at 17° from b, 10.2 at 18° from the normal to the bc plane and 55 at 2° from the normal to the ab plane, with a harmonic mean of 9.47. Their density-of-states mass, with all bands and valleys, is 6.12 mₑ. At the edge's own wavevector, the next band lies 0.38 eV lower. Among the states within 0.1 eV of the edge, that vertical distance falls to about 0.20 eV.", "The remaining notes are on the crystal's structure and ground state.", "The crystal's relaxation moved far from the starting structure.", "Its volume ends 7% smaller than in the measured structure from which it began. The calculation leaves out thermal and zero-point expansion."], "on_the_method": {"known_error": "We have no test on crystals of molecules or on bands as narrow as its electrons' and holes', whose masses depend strongly on the functional, and whose real carriers often hop as small polarons."}}, "run_times": {"this_property": ["r²SCAN+rVV10 single point with band energies, 4 runs (62 atoms, 24 k-points): from 32 s (bands at 53 k-points) to 2.0 min (bands at 320 k-points) on 16 vCPUs (AMD EPYC), summing to 4.9 min.", "BoltzTraP2, band interpolation and Boltzmann transport (62 atoms, 3 bands, 200 irreducible k-points): 4 s on 4 vCPUs (AMD EPYC).", "Together these used 79 vCPU-minutes."]}}